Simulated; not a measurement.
{"formula": "PdGa2Br4Cl4", "space_group": "C2/m", "property": "refractive index and optical absorption", "method": {"name": "r²SCAN+rVV10 by independent particles, moved to HSE06's gap, without excitons, local fields, phonons or spin–orbit coupling", "program": "dft", "known_error": "In our tests on three crystals of molecules or rare-gas atoms the refractive index was 6 to 9% too high, partly because their relaxed cells are denser than the measured ones."}, "notes": ["If this gap lies between the filled and the empty d levels of Pd, excitations within that shell can absorb light far below it.", "The onsets rest on HSE06's gap, which is too narrow in such crystals, and leave out excitons, which lower a real edge and so take back much of that error, or reverse it. In our two tests, that gap lay 0.3 and 0.4 eV above the measured edge of absorption.", "Coordinates of k are in the reciprocal axes of the conventional cell."], "caution": "Some of these results are doubtful; see the notes after them.", "values": {"refractive_index_at_long_wavelengths": 1.91, "electronic_permittivity": 3.65, "refractive_index_at_589_nm": 1.98, "refractive_index_at_589_nm_by_polarisation": {"at 35° from c": 1.81, "along b": 1.99, "at 37° from a": 2.12}, "birefringence_at_long_wavelengths": 0.253, "birefringence_at_589_nm": 0.311, "abbe_number": 17, "onset_of_direct_absorption_at_1_per_μm_eV": 2.94, "onset_above_band_gap_eV": 0.05, "onset_of_direct_absorption_at_10_per_μm_eV": 3.83, "direct_absorption_at_589_nm_per_μm": 0, "efficiency_of_an_ideal_solar_cell_0.5_μm_thick_by_direct_absorption_percent": 3.2}, "structure": {"cell": {"a": 12.263, "b": 7.412, "c": 6.871, "beta": 92.68}, "sites": [["Pd", "2a", 0, 0, 0], ["Ga", "4i", 0.211, 0, 0.3405], ["Br", "8j", 0.1178, 0.2326, 0.1537], ["Cl", "4i", 0.1601, 0, 0.6356], ["Cl", "4i", 0.3833, 0, 0.3162]], "relaxed_in": "r²SCAN+rVV10", "starting_structure": "a calculated one from the Open Quantum Materials Database"}, "ground_state": {"method": "r²SCAN+rVV10", "program": "dft", "energy_above_hull_meV_per_atom": 1, "magnetic_order": "none"}, "notes_on_the_results": {"notes": ["Every transition is moved up by 1.21 eV, which makes the least direct gap 2.89 eV, as in HSE06. That is also its band gap.", "The transition across r²SCAN+rVV10's least direct gap, at the zone-boundary point k = (0.5, 0.5, 0), is forbidden or nearly so: its Kane energy 2|p|²/m is under 0.01 eV. The first transition at that point whose mean Kane energy is 1 eV or more lies 2.19 eV higher.", "Some polarisation reaches 1 per μm at 2.91 eV, but from 3.33 to 3.69 eV none does, and only at 4.00 eV do they all. The first polarisation lies nearly perpendicular to the bc plane and the last at 32° from c, 61° apart. In between, the strongest absorption falls back to 0.00 per μm, at 3.58 eV.", "Up to 10 eV, the mean ε₂, smoothed by 0.1 eV, has peaks of 0.18 at 3.1 eV, 2.5 at 4.4 eV, 3.4 at 6.7 eV and 5.0 at 9.0 eV.", "Sunlight (AM1.5G) offers 2.5 mA/cm² above the band gap of 2.89 eV, of which a film 500 nm thick on a mirror, with no reflection at its front, absorbs 1.4. With only the radiative loss of a perfect absorber with that gap, a film's efficiency would be 3.2%.", "Spin–orbit coupling, which is left out, narrows the band gap by 0.06 eV, and may move the onsets by as much.", "A weaker band lies below the main absorption, and the onset at 1 per μm may be either's.", "The remaining notes are on the crystal's structure and ground state.", "In our tests on crystals of molecules, so narrow a gap in r²SCAN+rVV10 was typically 25 to 40% narrower than HSE06's."]}, "run_times": {"this_property": ["HSE06 single point with band energies (11 atoms, 36 k-points, bands at 6 k-points): 33 s on 16 vCPUs (Intel Xeon).", "r²SCAN+rVV10 single point with independent-particle optics (11 atoms, 50 k-points, 111 bands, k·p interpolation between the k-points): 76 s on 4 vCPUs (Intel Xeon).", "r²SCAN+rVV10 single point with independent-particle optics (11 atoms, 50 k-points, 1 k-point for the optics, 26 empty bands): 42 s on 4 vCPUs (Intel Xeon).", "Together these used 17 vCPU-minutes."]}}